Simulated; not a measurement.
{"formula": "La2Ni3RhAs4", "space_group": "P-4m2", "property": "relaxed structure and formation energy", "method": {"name": "r²SCAN", "program": "dft", "known_error": "On magnetic metals in our tests, it missed measured formation enthalpies by 0.08 eV per atom and volumes by 2% on average. Its competing phases and elements may have used any of our builds. Put on one zero, their energies agreed within 0.13 meV per atom in nine of ten, but about one magnetic run in fifty ended in another state."}, "notes": ["A learned potential took the relaxation's first steps, and DFT finished it. No distortion of lower symmetry was looked for, except any that an order of spins or orbitals brings, so the crystal may be unstable against one.", "In our tests the cohesive energies of 22 transition metals missed by 0.4 eV per atom on average, and a compound carries its elements' errors in proportion.", "The states at the Fermi level are averaged over about 0.1 eV.", "A label such as Ni1 counts that element's sites, in the structure's order.", "The formation energy is relative to double hcp La, ferromagnetic fcc Ni, fcc Rh and black As (not its usual form).", "Our list of phases has no other structure of this formula, so none was compared.", "r²SCAN can give a metal moments that are too large, or that the real one lacks, and can choose the wrong order."], "caution": "Some of these results are doubtful; see the notes after them.", "values": {"formation_energy_eV_per_atom": -0.947, "energy_above_hull_meV_per_atom": 25, "cohesive_energy_eV_per_atom": 4.82, "band_gap_eV": 0.0, "states_at_fermi_level_per_eV_per_atom": 0.4, "unenhanced_sommerfeld_coefficient_mJ_per_K2_per_mol_of_atoms": 0.93, "density_g_per_cm3": 8.15, "volume_Å3_per_atom": 17.46, "magnetic_order": "ferromagnetic", "kind_of_order_is_decided_in_this_method": false, "net_moment_μB_per_formula_unit": 1.14, "dimensions_of_bonding": 3, "is_polar": false, "nearest_neighbours_Å": {"Ni–As": 2.39, "Rh–As": 2.51, "La–As": 3.19}, "neighbours": {"La": "8 As (4 at 3.19 and 4 at 3.21 Å), 7 Ni (2 at 3.24, 4 at 3.28 and 1 at 3.45 Å) and 2 Rh at 3.24 Å [1 more As at 3.76 Å]", "Ni1": "4 As at 2.51 Å, 4 Rh at 3.01 Å and 4 La at 3.24 Å [NiAs₄ tetrahedron, angles 106 to 116°]", "Ni2": "5 As (4 at 2.39 and 1 at 2.40 Å) and 5 La (4 at 3.28 and 1 at 3.45 Å) [distorted NiAs₅ square pyramid]", "Rh": "4 As at 2.51 Å, 4 Ni at 3.01 Å and 4 La at 3.24 Å [RhAs₄ tetrahedron, angles 106 to 116°]", "As1 and As2": "4 Ni at 2.39 Å and 4 La at 3.19 Å", "As3": "3 Ni (1 at 2.40 and 2 at 2.51 Å), 2 Rh at 2.51 Å and 4 La at 3.21 Å"}, "shortest_distances_of_other_pairs_Å": {"Ni–Ni": 3.71}, "lowest_mixture_of_other_formulas": [{"formula": "LaNi2As2", "space_group": "Pnma", "share_of_atoms": 0.5, "formation_energy_eV_per_atom": -0.936, "structure_is_from": "our own calculations"}, {"formula": "LaNiRhAs2", "space_group": "P4/nmm", "share_of_atoms": 0.5, "formation_energy_eV_per_atom": -1.009, "structure_is_from": "OQMD"}], "energy_above_that_mixture_meV_per_atom": 25}, "structure": {"cell": {"a": 4.26, "c": 9.62}, "sites": [["La", "2g", 0, 0.5, 0.2533], ["Ni", "1a", 0, 0, 0], ["Ni", "2g", 0, 0.5, 0.6123], ["Rh", "1b", 0.5, 0.5, 0], ["As", "1c", 0.5, 0.5, 0.5], ["As", "1d", 0, 0, 0.5], ["As", "2g", 0, 0.5, 0.8621]], "relaxed_in": "r²SCAN", "before_relaxation": {"source": "a calculated one from the Alexandria database", "space_group": "P-4m2", "cell": {"a": 4.288, "c": 9.64}, "sites": [["La", "2g", 0, 0.5, 0.2523], ["Ni", "1a", 0, 0, 0], ["Ni", "2g", 0, 0.5, 0.6143], ["Rh", "1b", 0.5, 0.5, 0], ["As", "1c", 0.5, 0.5, 0.5], ["As", "1d", 0, 0, 0.5], ["As", "2g", 0, 0.5, 0.8647]]}}, "notes_on_the_results": {"notes": ["The hull is built from a list of measured and predicted phases of these elements, in the same method. Most of those were relaxed by a learned potential and then loosely by DFT, which in a few left the potential's cell as it was. Where a further search of such a phase's structure and magnetic order ended lower and lowers the hull, that result counts.", "Through its 8 As, La shares faces with 4 La and 5 Ni, edges with 4 La, 2 Ni and 2 Rh, and corners with 4 La, 8 Ni and 4 Rh. Through its 4 As, Ni1 shares edges with 4 La and 4 Rh, and corners with 8 La and 8 Ni (Ni–As–Ni 116 to 122°). Through its 5 As, Ni2 shares faces with 5 La, edges with 4 Ni, and corners with 4 La, 6 Ni (Ni–As–Ni 122 to 126°) and 2 Rh. Through its 4 As, Rh shares edges with 4 La and 4 Ni, and corners with 8 La, 4 Ni and 4 Rh (Rh–As–Rh 116°).", "The magnetic order is undecided, since the lowest states are too close to rank with confidence."]}, "run_times": {"relaxation_and_ground_state": ["The learned potential PET-OMat, first guess at the structure, which DFT may not use (10 atoms): 9 s on 4 vCPUs (AMD EPYC).", "r²SCAN single point, 10 runs: from 11 s (10 atoms, 192 k-points, light settings) to 72 s (20 atoms, 98 k-points, spin-polarised, light settings) on 4 vCPUs (AMD EPYC), summing to 5.0 min.", "r²SCAN single point, 8 runs (spin-polarised): from 21 s (10 atoms, 512 k-points) to 3.1 min (40 atoms, 128 k-points) on 16 vCPUs (AMD EPYC), summing to 8.8 min.", "r²SCAN relaxation, 7 runs: from 15 s (10 atoms, 512 k-points, 5 steps) to 3.1 min (40 atoms, 60 k-points, spin-polarised, 5 steps) on 16 vCPUs (AMD EPYC), summing to 8.1 min.", "r²SCAN relaxation (10 atoms, 216 k-points, 5 steps): 33 s on 4 vCPUs (AMD EPYC).", "r²SCAN single point, 2 runs (20 atoms, spin-polarised, light settings): 3.9 min (96 k-points) and 6.5 min (100 k-points) on 16 vCPUs (AMD EPYC).", "r²SCAN single point with band energies (10 atoms, 512 k-points, bands at 144 k-points, spin-polarised): 34 s on 16 vCPUs (AMD EPYC).", "Together these used 7.8 vCPU-hours."]}}